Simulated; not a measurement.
{"title": "Diffusion of Ca through NiAl, by Al vacancies", "series": ["Ca in intermetallic compounds, on a host atom's site", "Guests in NiAl, on the Al site"], "method": "Plane-wave PAW DFT in our DFT code, in a neutral periodic cell of the ideal crystal, of fixed size, at 0 K, with no zero-point energy or spin–orbit coupling. The learned potential PET-OMat-S 1.0 proposed starting structures, and gives none of the values. r²SCAN relaxed them with quicker settings: a 2×2×2 k-mesh, a smearing of 0.2 eV, coarser grids, larger cores for a host's late metals, and plane waves that fade out around 390 eV. r²SCAN's energies are single points at those structures, on a 6×6×6 mesh (interpolated from a coarser one) with that cutoff at 510 eV and a search for lower electronic and magnetic states, and are extrapolated from a smearing of 0.1 eV to none. PBEsol, RPBE and optB86b-vdW gave single points on the coarse mesh, with spin only where r²SCAN has moments and with those structures stretched to each one's own lattice, and take r²SCAN's correction for the mesh.", "search": "The potential found 11 forms and tried 68 paths between them. r²SCAN then made 17 relaxations, screened the saddles that could matter by single points, and made 3 climbing-image elastic bands, from bent starts. No saddle's vibrations were calculated. The search allows one vacancy, within 5.2 Å of the guest, and at most one host atom on a wrong site, so it leaves out clusters of vacancies. This is diffusion through the perfect lattice, while in a real film grain boundaries are often much faster.", "definitions": "The migration barrier is the highest saddle of the lowest path found on which the guest can travel without end, over the defect's lowest form. The pair has to travel as a whole, so the vacancy must also get round the guest, or leave it and come back. A binding energy is positive where the two attract. The activation energies are the highest saddle over the lone guest on its site, with and without the cost of making the vacancy, and hold at low temperature while few guests are paired. But where a vacancy costs less than the binding energy, most guests on these sites are paired in equilibrium, so the one with equilibrium vacancies counts from the pair, and equals the migration barrier. Clusters aren't allowed for. A guest that prefers another sort of site has to pay that difference too. A removed host atom goes to a reservoir at either of two limits. Each is where the host meets that pure element (face-centred cubic Ni; face-centred cubic Al) or, if that comes first, where the other element's vacancies cost nothing. Each method has its own limits, which are named as in r²SCAN. These are outer bounds, which ignore antisites, the host's other compounds and any that the guest would form. A relaxation volume is by how much the defect would swell a free crystal, and directions are on the conventional cell's three axes.", "known_errors": "Against measurements, the main method's activation energies with equilibrium vacancies, taken at a pure element's chemical potential or midway between the two and not at these records' narrower limits, were 51% off on average (2.25 eV, and at worst 101% too high, for Mo in MoSi₂) for 10 cases in TiC, ZrC, NbC, NiAl, MoSi₂, TiSi₂, CoSi₂ and TiN, and 9 were too high. That misses our mark for the values. The other functionals erred alike. The cell's size and the search's limits explain a part. The rest, which wasn't tested, is probably that real samples are off stoichiometry, and diffuse by clusters of defects or along boundaries. So diffusion in a real film may be many decades faster. The barrier wasn't checked apart from the other terms. In tests, a final mesh 1.6 times as dense moved 9 barriers by 0.01 eV on average (0.4% of their size, and 0.03 eV at most), and 21 vacancies' formation energies by 0.03 eV on average (1.4% of their size, and 0.13 eV at most). Cells of twice the size moved 14 barriers by 0.09 eV on average (3.0% of their size, and 0.39 eV at most), and 12 vacancies' formation energies by 0.07 eV on average (2.3% of their size, and 0.29 eV at most). VASP in our DFT code's place moved 7 barriers by 0.01 eV on average (0.3% of their size, and 0.02 eV at most), and 4 vacancies' formation energies by 0.01 eV on average (0.3% of their size, and 0.02 eV at most). The search can miss a lower path or form. Of 53 routes that a test searched again, twice as hard and with other potentials, 4 ended with a saddle or a resting form over 0.1 eV lower, and 2 with one that much higher, by up to 23% of the barrier. Binding energies are less sure in proportion. The denser mesh moved 7 of them by 0.03 eV on average (9% of their size, and 0.06 eV at most), and the larger cells moved 10 by 0.04 eV (10%, and 0.14 eV at most).", "host": {"name": "NiAl", "structure": "CsCl type", "space_group": "Pm-3m (221)", "r²SCAN lattice constants, Å": [2.864, 2.864, 2.864], "r²SCAN bulk modulus, GPa": 176, "supercell": "108 sites, at least 12.15 Å from their images", "formation energy, eV per atom": {"r²SCAN": -0.67, "PBEsol": -0.67, "RPBE": -0.64, "optB86b-vdW": -0.66}, "r²SCAN mean Bader charges, e": {"Ni": -1.94, "Al": 1.94}, "r²SCAN chemical potentials, in eV from the pure elements'": {"Ni-rich": {"Ni": 0.0, "Al": -1.35}, "Al-rich (where Ni vacancies cost nothing)": {"Ni": -1.06, "Al": -0.29}}}, "values": {"migration barrier, eV": {"r²SCAN": 2.48, "PBEsol": 2.35, "RPBE": 2.08, "optB86b-vdW": 2.14}, "vacancy's formation energy, eV": {"against pure Al": {"r²SCAN": 2.3, "PBEsol": 2.22, "RPBE": 2.09, "optB86b-vdW": 2.13}, "Ni-rich": {"r²SCAN": 0.96, "PBEsol": 0.88, "RPBE": 0.81, "optB86b-vdW": 0.82}, "Al-rich (where Ni vacancies cost nothing)": {"r²SCAN": 2.01, "PBEsol": 2.0, "RPBE": 1.86, "optB86b-vdW": 1.88}}, "activation energy with equilibrium vacancies, eV": {"Ni-rich": {"r²SCAN": 2.7, "PBEsol": 2.57, "RPBE": 2.23, "optB86b-vdW": 2.32}, "Al-rich (where Ni vacancies cost nothing)": {"r²SCAN": 3.75, "PBEsol": 3.69, "RPBE": 3.27, "optB86b-vdW": 3.38}}, "the lone vacancy": "It rebuilds itself, which gains 0.47 eV in r²SCAN with the quicker settings. Empty or shared site: Ni. An atom of Ni stands on a site of Al.", "binding energy of the lowest pair, eV": {"r²SCAN": 0.74, "PBEsol": 0.65, "RPBE": 0.67, "optB86b-vdW": 0.64}, "activation energy at a fixed concentration of vacancies, eV": {"r²SCAN": 1.74, "PBEsol": 1.69, "RPBE": 1.41, "optB86b-vdW": 1.5}, "the path's highest hop that moves the guest": {"in which": "an atom of Al moves 2.83 Å", "its top over the lowest pair, eV": {"r²SCAN": 2.48, "PBEsol": 2.35, "RPBE": 2.08, "optB86b-vdW": 2.14}}, "directions": "That barrier is for travel in all three dimensions.", "agreement": "r²SCAN, PBEsol, RPBE and optB86b-vdW put the migration barrier from 2.08 to 2.48 eV, a spread of 16% of r²SCAN's value."}, "rates": {"about": "Each is log₁₀ of a rate in s⁻¹, as ν exp(−E/kT) with that functional's energy. ν is 6.4 THz, the frequency in a sine-shaped well of the limiting hop's r²SCAN height, length and mass. That leaves out the entropy and the number of equivalent hops, which can add two or more decades, and an error of 0.1 eV is 0.75 decades at 400 °C.", "one pair's passages over the highest saddle": {"100 °C": {"r²SCAN": -20.7, "PBEsol": -18.9, "RPBE": -15.3, "optB86b-vdW": -16.1}, "400 °C": {"r²SCAN": -5.7, "PBEsol": -4.8, "RPBE": -2.8, "optB86b-vdW": -3.2}, "800 °C": {"r²SCAN": 1.2, "PBEsol": 1.8, "RPBE": 3.0, "optB86b-vdW": 2.7}}}, "the lowest form, in r²SCAN": {"form": "The guest is on a site of Al, 0.44 Å from its centre. Empty or shared site: Ni (2.1 Å from the guest). An atom of Ni (2.6 Å from the guest) stands on a site of Al.", "guest's nearest atoms' distances, Å": {"Ni": [2.56, 2.56, 2.63, 2.67, 2.68, 2.78, 2.78, 2.89], "Al": [2.86, 2.86, 3.07, 3.07, 3.21]}, "guest's Bader charge, e": 1.2, "guest's Bader volume, Å³": 11.1, "guest's moment, μB": 0.0, "relaxation volume, Å³": 5.3, "atoms around the guest (x y z from it, Å)": "Ni 1.79 -1.43 1.13; Ni -1.43 1.79 1.13; Ni 0.19 0.19 2.62; Ni 1.71 1.71 1.13; Ni -1.34 -1.33 -1.90; Ni 1.63 -1.32 -1.82; Ni -1.32 1.63 -1.82; Al 0.21 -2.82 -0.40; Al -2.82 0.21 -0.41; Ni 1.61 1.61 -1.79; Al 3.04 0.16 -0.35; Al 0.16 3.04 -0.35; Al 0.16 0.16 -3.20"}, "the highest saddle, in r²SCAN": {"on a hop in which": "an atom of Al moves 2.83 Å", "that atom's nearest atoms' distances, Å": {"Ni": [2.26, 2.26, 2.31, 2.31]}, "guest's nearest atoms' distances, Å": {"Ni": [2.57, 2.57, 2.62, 2.62, 2.69, 2.69, 2.69, 2.69], "Al": [2.91, 2.91, 2.95, 2.95, 3.02, 3.04]}, "guest's Bader charge, e": 1.17, "guest's Bader volume, Å³": 10.6, "guest's moment, μB": 0.0, "relaxation volume, Å³": 12.3, "atoms around the guest (x y z from it, Å)": "Ni -1.54 -1.59 1.31; Ni -1.54 1.59 1.31; Ni 1.58 -1.72 1.19; Ni 1.58 1.72 1.20; Ni -1.50 1.48 -1.67; Ni -1.50 -1.48 -1.67; Ni 1.52 1.50 -1.64; Ni 1.52 -1.50 -1.64; Al -2.91 0.00 -0.18; Al 2.91 0.00 -0.11; Al -0.01 2.94 -0.20; Al -0.01 -2.94 -0.20; Al 1.32 0.00 2.72; Al 0.02 0.00 -3.04"}, "path": {"about": "Energies here are r²SCAN's with the quicker settings, over form A, which is the lowest with the final ones. These hops can be repeated without end, and each round advances the guest by 1.65 Å along [1 -1 1] on average.", "forms": {"A": {"energy, eV": 0.0, "form": "The guest is on a site of Al, 0.44 Å from its centre. Empty or shared site: Ni (2.1 Å from the guest). An atom of Ni (2.6 Å from the guest) stands on a site of Al."}, "B": {"energy, eV": 0.63, "form": "The guest lies off the sites, 0.97 Å from the nearest. Empty sites: Al (1.0 Å from the guest), Al (1.9 Å from the guest)."}, "C": {"energy, eV": 1.18, "form": "The guest is on a site of Al, 0.02 Å from its centre. Empty site: Al (4.0 Å from the guest)."}, "D": {"energy, eV": 0.64, "form": "The guest lies off the sites, 1.43 Å from the nearest. Empty sites: Al (1.4 Å from the guest), Al (1.4 Å from the guest)."}}, "hops": [{"from": "A", "to": "B", "in which": "an atom of Ni moves 2.91 Å", "top, eV": 1.88}, {"from": "B", "to": "C", "in which": "an atom of Al moves 2.83 Å", "top, eV": 2.45}, {"from": "C", "to": "B", "in which": "an atom of Al moves 2.83 Å", "top, eV": 2.45}, {"from": "B", "to": "D", "in which": "the guest moves 0.47 Å", "top, eV": 0.64}, {"from": "D", "to": "B", "in which": "the guest moves 0.47 Å", "top, eV": 0.64}, {"from": "B", "to": "A", "in which": "an atom of Ni moves 2.91 Å", "top, eV": 1.88}]}, "run_times": ["r²SCAN relaxation of the perfect supercell, in our DFT code (108 atoms): 32 s on 16 vCPUs (AMD EPYC).", "r²SCAN single points at the full cutoff, on the fine mesh with a search for lower electronic states, and on the coarse mesh, in our DFT code, 2 runs (107 to 108 atoms): 1,017 to 1,209 s each on 16 vCPUs (AMD EPYC).", "single points in PBEsol, RPBE, optB86b-vdW, in our DFT code, 2 runs (107 to 108 atoms): 93 to 97 s each on 8 vCPUs (AMD EPYC).", "relaxations of a reference crystal or molecule in each functional, in our DFT code, 8 runs (1 to 4 atoms): 6 to 23 s each on 8 vCPUs (AMD EPYC, Intel Xeon).", "a search for forms and paths with the learned potential PET-OMat-S 1.0, which only proposes structures (107 atoms): 606 s on 8 vCPUs (Intel Xeon).", "a stretch of the search for the lowest path, which is many r²SCAN relaxations and elastic bands, in our DFT code (107 atoms): 68 s on one H100.", "r²SCAN single points at the full cutoff, on the fine mesh with a search for lower electronic states, and on the coarse mesh, in our DFT code, 3 runs (107 to 108 atoms): 45 to 52 s each on one H100.", "single points in PBEsol, RPBE, optB86b-vdW, in our DFT code, 2 runs (107 to 108 atoms): 15 to 16 s each on one H100.", "a search for single sites' forms with the learned potential PET-OMat-S 1.0, which only proposes structures, 2 runs (107 to 108 atoms): 46 to 195 s each on 4 vCPUs (AMD EPYC).", "r²SCAN relaxations of one site, in our DFT code, 2 runs (107 to 108 atoms): 50 to 54 s each on 8 vCPUs (AMD EPYC, AMD EPYC 9755)."]}